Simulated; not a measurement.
{"formula": "ZrO2", "space_group": "Pca2_1", "property": "point defect", "of": {"defect": "Gd on Zr's site"}, "method": {"name": "HSE06 supercell at one k-point, with the atoms relaxed from where r²SCAN left them after a search in PBEsol, and corrected for its size, with r²SCAN's changes of energy in a larger supercell of 192 atoms, with the 4f electrons of Gd held in the core, as many as Gd³⁺ has", "program": "VASP 6.6.1, with our DFT code for the band gap and the permittivities, and pydefect 0.10.1 for the correction", "known_error": "This sort of defect wasn't checked systematically, but donors' levels deeper than 0.1 eV were 0.3 eV from measured ones on average, and anion vacancies' 0.5 eV; any level at which the 4f shell of Gd gains or loses an electron is missing, and so is any charge that needs one; it binds localised holes less deeply than our study in r²SCAN, by up to 2 eV in the widest gaps; those tests had no larger supercell and no relaxation in the hybrid. This method failed a later check on impurities of many sorts, though it would have passed without the cases in Ge. It missed 11 of 52 measured levels, and we allowed at most a fifth. With each missed one put at a band edge, it was off by 17% of the gap on average, and a guess of mid-gap by 24%. That leaves out 54 more, which it hadn't settled or hadn't been run for. Of the 33 in hosts other than Ge it missed 2, and was off by 9%, against that guess's 24%."}, "notes": ["Charges from +1 to −1 were calculated, in a supercell of 96 atoms whose images lie 10.6 Å apart. There, at one mean-value k-point, away from Γ, VASP relaxed 25 defect structures with PBEsol, and then, with r²SCAN, the best at each charge that the defect held. A relaxation stops, often at its first step in the second functional, once it is predicted to gain under 4 meV more in the first or 8 meV in the second, and that gain is counted. One that runs out of steps may have up to 50 meV left. The size correction (after Kumagai and Oba) uses a static permittivity of 22 to 28 by axis.", "The 4f electrons of Gd are held in the core, so any band edge, level or trapping that they would bring is left out.", "This Gd has no valence electron left to give once the defect's charge is −1, so at +1 the further holes are on the host's atoms, some of which may have formed a new bond. Only the nearest neighbours are listed, so longer bonds may be left out.", "The remaining notes are on the crystal's structure and ground state.", "The gap in r²SCAN is typically 20 to 30% too narrow, by our tests."], "caution": "Some of these results are doubtful; see the notes after them.", "values": {"host_band_gap_eV": 5.51, "stable_charges": [1, -1], "transition_levels": [{"charges": "+1/-1", "above_valence_band_eV": 0.81, "below_conduction_band_eV": 4.7}]}, "structure": {"cell": {"a": 5.287, "b": 5.073, "c": 5.098}, "sites": [["Zr", "4a", 0.0306, 0.2336, 0], ["O", "4a", 0.1342, 0.4323, 0.3582], ["O", "4a", 0.2294, 0.9637, 0.7512]], "relaxed_in": "r²SCAN", "starting_structure": "a calculated one from the Materials Project"}, "ground_state": {"method": "r²SCAN", "program": "our DFT code", "energy_above_hull_meV_per_atom": 17, "magnetic_order": "none"}, "notes_on_the_results": {"notes": ["VASP then relaxed the perfect cell and three of the defect's structures in HSE06, on the same lattice. The perfect cell's atoms moved by up to 0.02 Å, which gained 0.04 eV, and the defect's structures were given the same moves beforehand. The valence-band top is the perfect cell's highest level, moved by r²SCAN's step from its k-point to the true top. The gap of 5.51 eV is HSE06's by our DFT code on r²SCAN's structure, plus the 0.01 eV by which relaxing widened it at the cell's k-point.", "With r²SCAN, VASP also relaxed the states that are stable or nearly so in a larger supercell, of 192 atoms whose images lie 14.4 Å apart, and corrected them likewise. That changed their energies by −0.02 eV at +1, −0.01 eV at 0 and −0.02 eV at −1. HSE06 wasn't run in that cell, and its energies at those charges are given the same changes.", "As the Fermi level rises through the gap, the defect's charge goes from +1 to −1. (+1/−1) lies 0.81 eV above the valence-band top and 4.70 eV below the conduction-band bottom. It takes more than one electron at once (negative U), and there the charge 0 lies 0.22 eV higher.", "Counting from the valence-band top, the study from r²SCAN's energies, in HSE06's gap of 5.50 eV on r²SCAN's structure, has (+1/0) unsettled at 0.61 eV; (0/−1) at 0.72 eV. That study's energy at a charge of 0 isn't plain r²SCAN's, whose self-interaction tends to spread a carrier. The trapped hole's energy is taken from its orbital, as calculated in the same structure without that carrier.", "At a charge of −1, it has 7 O at 2.18 to 2.37 Å, where Zr had 7 O at 2.04 to 2.29 Å. At a charge of +1, it has 7 O at 2.14 to 2.37 Å, where Zr had 7 O at 2.04 to 2.29 Å, and one O atom has moved 1.0 Å off its site.", "The defect's own relaxation in HSE06 gained 0.04 eV at +1, 0.02 eV at 0 and 0.00 eV at −1. With self-interaction taken out, the study in r²SCAN traps a hole 0.72 eV from the valence-band top, at a charge of 0. Methods can differ by half an eV or more on such a carrier, even on one structure.", "The following capture's numbers are only for information, and aren't settled, since one of its two states isn't counted as stable. At a charge of 0 the defect can capture an electron from the conduction-band bottom, which frees 4.92 eV. The atoms then move, by 2.4 amu^½ Å in mass-weighted distance, and give 1.31 eV to phonons, so the emission peaks at 3.61 eV. Of that relaxation, 0.29 eV is the correction for the cell's size, mostly for the ions' polarisation beyond it. The motion and its forces are only those within the cell. By the forces that set off that motion, the phonons' mean energy is 56 meV, and so the Huang–Rhys factor is 23. That makes the band 0.64 eV wide at half its height in the cold, and 0.72 eV at 300 K. The two states' parabolas cross 2.5 eV up, which is the classical barrier to capture without light. Any error in HSE06's gap passes into these energies. This capture is at the level (0/−1), 0.59 eV above the valence-band top and 4.92 eV below the conduction-band bottom. That isn't among the levels above, since the state at a charge of 0 misses being stable by 0.22 eV where it comes nearest. In that state, with one unpaired electron and 83% of the atoms' spin on two O, it has 7 O at 2.17 to 2.38 Å, where Zr had 7 O at 2.04 to 2.29 Å.", "HSE06 often makes so wide a gap too narrow, by a few tenths of an eV or, in the widest, by over 2 eV, so levels may lie further from one edge or both than is given, and one just inside the true gap may be missed.", "The remaining notes are on the crystal's structure and ground state.", "The crystal lies 17 meV per atom above another structure of this formula, a measured one (COD 2300296) in space group P2_1/c."]}, "run_times": {"this_property": ["Our DFT code, r²SCAN single point (12 atoms, 72 k-points): 4 s on 4 vCPUs (AMD EPYC).", "Our DFT code, HSE06 single point with band energies (12 atoms, 36 k-points, bands at 8 k-points): 55 s on 16 vCPUs (Intel Xeon).", "Our DFT code, r²SCAN single point with band energies (12 atoms, 128 k-points, bands at 4 k-points): 6 s on 4 vCPUs (AMD EPYC).", "Our DFT code, r²SCAN DFPT Γ-point phonons, permittivity and Born charges with their ground state (12 atoms, 72 k-points, further k-points of its own for the field's response): 13 s on 16 vCPUs (AMD EPYC).", "pydefect, finite-size charge corrections, 40 runs: 2 to 4 s each on 4 vCPUs, summing to 90 s.", "Its runs, timed or not, include those on the perfect crystal, and the semilocal search for the defect's structures."]}}